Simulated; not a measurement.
{"formula": "Ca2In3Bi3", "space_group": "Pmmm", "property": "optical response and colour of a metal", "method": {"name": "r²SCAN+rVV10", "program": "dft", "known_error": "In our tests on 21 metals, its reflectance near 633 nm missed the measured one by 4 percentage points in the median, but by 19 to 28 in copper, TiN and AuAl₂, and in an earlier test by 38 in VN."}, "notes": ["The spectrum is that of independent particles, without local fields or spin–orbit coupling. The free electrons' damping isn't calculated, but taken as 0.1 eV. The transitions between bands are smeared by 0.1 eV, and their lifetimes, which would smooth peaks and dips, are left out.", "A reflectance is a flat surface's at normal incidence, and the colour is that of its mirror reflection in daylight. They and ε are means over polarisations. The film is free-standing and has that mean ε, and the sunlight is AM1.5G. The sphere is far smaller than the wavelength, and a value for a range is a mean over photon energy.", "The lowest plasmon is taken as the first energy at which ε₁ rises through zero with an ε₂ under 2, or under 5 if that zero is sharp. The strongest peak of energy loss can lie far higher. Over 8 eV ε₁ often grazes zero, so the plasmon can be many eV wide, and another zero could have counted. Its energy hasn't been tested against measurement."], "values": {"unscreened_plasma_energy_of_free_electrons_eV": 5.75, "least_unscreened_plasma_energy_over_polarisations_eV": 4.91, "polarisation_of_plasmon_and_onset": "along b", "lowest_plasmon_eV": 11.57, "interband_onset_eV": null, "reflectance_percent": {"450 nm": 70, "550 nm": 74, "633 nm": 75, "650 nm": 75}, "permittivity_at_633_nm": {"ε1": -18, "ε2": 18}, "interband_ε2": {"0.5 eV": 129, "0.75 eV": 87, "1 eV": 53, "1.25 eV": 38, "1.5 eV": 27, "2 eV": 17, "3 eV": 8.2, "5 eV": 5.3}, "plasmonic_quality_−ε1/ε2_at_633_nm": 1.0, "colour_CIELAB": {"L*": 89, "a*": 0, "b*": 3, "C*": 3}, "sunlight_absorbed_by_an_opaque_piece_percent": 23, "daylight_through_a_10_nm_film_percent": 23, "width_of_hyperbolic_range_eV": 0.0, "absorption_of_a_small_sphere_in_water_um2_per_um3": {"400 to 700 nm": 15, "700 to 1350 nm": 2.5}, "mean_interband_ε2_from_800_to_2500_nm": 62}, "structure": {"cell": {"a": 4.715, "b": 5.101, "c": 9.386}, "sites": [["Ca", "2q", 0, 0, 0.2505], ["In", "1e", 0, 0.5, 0], ["In", "2t", 0.5, 0.5, 0.2388], ["Bi", "1b", 0.5, 0, 0], ["Bi", "1d", 0.5, 0, 0.5], ["Bi", "1g", 0, 0.5, 0.5]], "relaxed_in": "r²SCAN+rVV10", "starting_structure": "a calculated one from the Alexandria database"}, "ground_state": {"method": "r²SCAN+rVV10", "program": "dft", "energy_above_hull_meV_per_atom": 61, "magnetic_order": "none"}, "notes_on_the_results": {"notes": ["The free electrons' plasma energy is 5.75 eV (5.9 along a, 6.3 along b and 4.9 along c). The plasmon is given for light polarised along b, where the crystal conducts best. With the transitions between bands, the lowest plasmon lies at 11.57 eV, where that polarisation's ε₁ rises through zero and ε₂, with the free electrons' part, is 0.39.", "For light polarised along b, the ε₂ of the transitions between bands is already over 1 at 0.3 eV, the lowest energy that is looked at, so no onset is given. A clear window, in which it stays under 1 just above the plasmon, is looked for only where the plasmon lies under 5 eV.", "At 633 nm, depending on the polarisation, it reflects 74% along a, 80% along b and 70% along c, a contrast of 9 points by the unrounded values.", "The absorption of a small sphere of it in water has no strong, clear peak between 0.5 and 5 eV, but rises to 100 μm² per μm³ by 5 eV. The sphere's plasmon needs ε₁ near −3.5 and a small ε₂."]}, "run_times": {"this_property": ["r²SCAN+rVV10 single point with independent-particle optics (8 atoms, 280 k-points, 140-point k-mesh for the optics, 126 bands, k·p interpolation between the k-points): 1.9 min on 4 vCPUs (AMD EPYC)."]}}